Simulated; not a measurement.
{"formula": "ZnAmCl4", "space_group": "I4_1/a", "property": "relaxed structure and formation energy", "method": {"name": "r²SCAN+rVV10", "program": "dft", "known_error": "On compounds of Pa to Cm in our tests, with or without rVV10, it missed over 50 measured formation enthalpies by 0.07 to 0.08 eV per atom and 147 volumes by 2.2% on average."}, "notes": ["DFT took every step of the relaxation. No distortion of lower symmetry was looked for, except any that an order of spins or orbitals brings, so the crystal may be unstable against one.", "The values with spin–orbit coupling rest on a further run, with no atom moved and the spins started along c. All the others leave it out. With Pa to Cm we haven't tested the coupling's effect on the formation energy against measurement, and it can differ much between functionals and between programs.", "The hull is built from a list of measured and predicted phases of these elements, in the same method. Most of those were relaxed by a learned potential and then loosely by DFT, which in a few left the potential's cell as it was.", "In our tests the cohesive energies of Th to Cm missed by up to 1 eV per atom.", "The density takes Am's mass number as 243.", "Nearly all the compounds of Am from which the hull is built are copies of like elements' compounds, so a missing competing phase is likelier than usual.", "In our tests against measurement, r²SCAN bound trivalent americium too weakly, by about 0.8 eV for each Am atom, and tetravalent by 0.4. So it can make americium divalent where it really isn't.", "Americium has no stable isotope, so this crystal is radioactive.", "With spin–orbit coupling a gap in r²SCAN+rVV10 is usually too narrow, so it needn't be nearer the real one than the gap without.", "r²SCAN+rVV10 can choose the wrong magnetic order, or give one to a crystal that really has none."], "caution": "Some of these results are doubtful; see the notes after them.", "values": {"formation_energy_eV_per_atom": -2.008, "energy_above_hull_meV_per_atom": 22, "cohesive_energy_eV_per_atom": 3.6, "band_gap_eV": 1.18, "gap_is_direct": false, "least_direct_gap_eV": 1.24, "density_g_per_cm3": 5.11, "volume_Å3_per_atom": 24.4, "magnetic_order": "antiferromagnetic", "kind_of_order_is_decided_in_this_method": false, "net_moment_μB_per_formula_unit": 0.0, "formation_energy_with_spin_orbit_eV_per_atom": -1.966, "band_gap_with_spin_orbit_eV": 0.56, "dimensions_of_bonding": 3, "is_polar": false, "nearest_neighbours_Å": {"Zn–Cl": 2.28, "Am–Cl": 2.93}, "neighbours": {"Zn": "4 Cl at 2.28 Å [ZnCl₄ tetrahedron, angles 105 to 119°]", "Am": "8 Cl (4 at 2.93 and 4 at 3.00 Å) [AmCl₈ triangular dodecahedron]", "Cl": "1 Zn at 2.28 Å and 2 Am at 2.93 and 3.00 Å"}, "lowest_mixture_of_other_formulas": [{"formula": "Am2Cl5", "space_group": "C2/c", "share_of_atoms": 0.583, "formation_energy_eV_per_atom": -2.565, "structure_is_by_analogy": true}, {"formula": "ZnCl2", "space_group": "P4_2/nmc", "share_of_atoms": 0.375, "formation_energy_eV_per_atom": -1.424, "structure_is_from": "the Materials Project"}, {"formula": "Zn", "share_of_atoms": 0.042}], "energy_above_that_mixture_meV_per_atom": 22}, "structure": {"origin_choice": 2, "cell": {"a": 6.443, "c": 14.106}, "sites": [["Zn", "4a", 0, 0.25, 0.125], ["Am", "4b", 0, 0.25, 0.625], ["Cl", "16f", 0.1593, 0.0095, 0.7924]], "relaxed_in": "r²SCAN+rVV10", "before_relaxation": {"source": "a guess, made by putting other elements into another crystal's structure, with its cell estimated from like compounds, by learned potentials and a fit to DFT's volumes", "space_group": "I4_1/a", "origin_choice": 2, "cell": {"a": 6.707, "c": 14.865}, "sites": [["Zn", "4a", 0, 0.25, 0.125], ["Am", "4b", 0, 0.25, 0.625], ["Cl", "16f", 0.1568, 0.011, 0.7936]]}}, "notes_on_the_results": {"notes": ["The lowest orders that were compared lie within 1 meV per magnetic atom of each other, so in this method the crystal would order only below about 10 K, if at all, unless other pairs of spins couple more strongly.", "Through its 4 Cl, Zn shares corners with 8 Am. Through its 8 Cl, Am shares edges with 4 Am, and corners with 8 Zn.", "The formation energy is relative to hcp Zn, double hcp Am (antiferromagnetic in r²SCAN+rVV10, unlike the real metal) and Cl₂ molecules.", "Another structure of this formula, one built by analogy with a form of BaZnCl₄, in space group Pnna, lies 7 meV per atom above the crystal.", "The relaxed crystal is itself among the listed phases, one built by analogy with a form of SrZnCl₄.", "The magnetic order is undecided, since the lowest states are too close to rank with confidence.", "The gap depends on the order: in r²SCAN+rVV10 and on the same k-points, another state, with a net moment of 7.0 μB per formula unit, has a gap that is 0.15 eV narrower.", "The band gap is indirect, from the zone-boundary point k = (0.5, 0, 0.5) to Γ. The least direct gap lies at Γ. r²SCAN puts the filled 5f levels of americium too high and the empty ones too low, so the real gap may be much wider than r²SCAN's, as it was by 1.5 to 2 eV in our tests of three dioxides. Here k is in the reciprocal axes of the conventional cell."]}, "run_times": {"relaxation_and_ground_state": ["r²SCAN+rVV10 single point, 4 runs (12 atoms, spin-polarised): from 32 s (32 k-points, light settings) to 79 s (32 k-points) on 4 vCPUs (Intel Xeon), summing to 3.2 min.", "r²SCAN+rVV10 single point, 6 runs (spin-polarised): from 14 s (24 atoms, 32 k-points, light settings) to 48 s (12 atoms, 128 k-points) on 16 vCPUs, summing to 3.0 min.", "r²SCAN+rVV10 relaxation (12 atoms, 75 k-points, spin-polarised, 8 steps): 1.7 min on 16 vCPUs (Intel Xeon).", "r²SCAN+rVV10 single point with band energies, 2 runs (12 atoms, 128 k-points, spin-polarised): 46 s (bands at 25 k-points) and 80 s (bands at 49 k-points) on 16 vCPUs (Intel Xeon).", "r²SCAN+rVV10 single point with band energies (12 atoms, 3×3×3 k-mesh, bands at 9 k-points, spin-polarised): 90 s on 4 vCPUs (Intel Xeon).", "r²SCAN+rVV10+SOC single point with band energies, 2 runs (12 atoms, 3×3×3 k-mesh): 85 s (bands at 9 k-points) and 5.8 min (with a search for the band edges over many further k-points) on 16 vCPUs (Intel Xeon).", "Together these used 4.0 vCPU-hours."]}}